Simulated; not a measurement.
{"subject": "2H-MoSe₂ with F on 2.08% of the Se sites (6.7×10²⁰ cm⁻³)", "series": ["Dopants on 2.08% of the Se sites of 2H-MoSe₂ (6.7×10²⁰ cm⁻³)", "F on Se in 2H-MoSe₂"], "host": {"name": "2H-MoSe₂", "space_group": "P6_3/mmc", "conventional_vectors_ang": {"a": [3.305, 0.0, 0.0], "b": [-1.653, 2.863, 0.0], "c": [0.0, 0.0, 13.093]}, "about": "Its lattice was relaxed beforehand in our DFT code, with r²SCAN+rVV10. It's the bulk layered crystal, and not a monolayer. Where the cell has several layers, only one holds a dopant.", "conduction_edge_at": "0.54 of the way from Γ to K", "valence_edge_at": "Γ"}, "cell": {"about": "One neutral dopant in a periodic cell with the undoped lattice, so the dopants form an ordered array, all of them substitutional, with no pairs, clusters or compensating defects. It doesn't show whether so much can be dissolved, or how much of it would be active in a real sample. In particular, one neutral dopant can't form a negative DX centre by taking another's electron.", "formula": "Mo24Se47F", "nearest_dopants_apart_ang": 11.4, "vectors_ang": [[9.916, -5.725, 0.0], [0.0, -11.45, 0.0], [0.0, 0.0, -13.093]]}, "structure": {"method": "r²SCAN+rVV10 in VASP 6.6.1 (our patched build), on a k-mesh of 3×3×3, through Γ, with our own optimiser. PBEsol first relaxed 6 starts with no symmetry in a cell of 72 atoms: the dopant on its site, with its neighbours moved out or in, with a bond broken in either of two ways, and shaken. r²SCAN+rVV10 then relaxed the lowest few there, each with the symmetry that it nearly had, and the best once more with no symmetry and a bond stretched. A form with less symmetry is taken only if it's lower by about 0.03 eV. In r²SCAN+rVV10, a dopant whose valence differs from the replaced atom's began with a moment, and unless one is given lost it, or was lower without it. A hybrid's own relaxation, which wasn't run, might trap a carrier that this leaves free.", "site": "Se site, beside 3 Mo", "point_group": "m", "keeps_the_site's_symmetry": false, "dopant's_move_ang": 0.47, "bonds_ang": ["Mo 2.165", "Mo 2.165", "Mo 2.676"], "moment_bohr_magnetons": 1.0, "the_replaced_atom's_bonds_ang": ["Mo 2.530", "Mo 2.530", "Mo 2.530"], "atoms_near_the_dopant_ang": ["F 0.000 0.000 0.000", "Mo 1.607 -0.669 1.287", "Mo -1.607 -0.669 1.287", "Mo 0.000 2.272 1.414", "Se 0.000 0.314 2.971", "Se 1.640 -2.559 -0.382", "Se -1.640 -2.559 -0.382", "Se 3.249 0.286 -0.378", "Se -3.249 0.286 -0.378", "Se 1.608 3.111 -0.349", "Se -1.608 3.111 -0.349", "Mo 0.000 -3.510 1.290", "Se 1.647 -0.669 -3.595", "Se -1.647 -0.669 -3.595", "Mo 3.286 2.185 1.285", "Mo -3.286 2.185 1.285"], "other_forms": [{"energy_over_it_eV": 0.21, "site": "Se site, beside 3 Mo", "point_group": "3m", "keeps_the_site's_symmetry": true, "dopant's_move_ang": 0.41, "bonds_ang": ["Mo 2.273", "Mo 2.273", "Mo 2.273"], "moment_bohr_magnetons": 0.92}], "notes": ["Another site or form lies close, and the other methods might prefer it."]}, "lattice_strain": {"method": "r²SCAN+rVV10 in VASP 6.6.1 (our patched build): the doped cell's stress, less the undoped cell's and corrected for the plane waves' cutoff and the forces left on its atoms, over the host's stiffness. This is the strain that would free the cell, to first order, averaged over the dopant's orientations. It includes the free carriers' own effect. The bands below are at the undoped lattice, and the gap's further change is the undoped host's under this strain, in r²SCAN+rVV10.", "known_error": "Against measured lattices, for 17 dopants in Si, Ge, diamond, GaAs, GaSb and two oxides, the median error in the strain over the dopants' density was 0.25 Å³, or 9%, with every sign right, which passed our check. In those oxides, Nb's in SrTiO₃ was 1% too large, and Sn's in In₂O₃ 37% too small. It has no layered host.", "mean_linear_strain_percent": -0.117, "by_axis_percent": {"across c": -0.164, "along c": -0.023}, "linear_strain_over_the_dopants'_density_ang3": -1.74, "gap's_further_change_eV": 0.002}, "bands": {"method": "Each method is a self-consistent run in VASP 6.6.1 (our patched build) on the structure above, with a Gaussian smearing of 0.08 eV and no spin–orbit coupling. Our own script unfolds its orbitals by projecting them on the host's Bloch states. A doped cell's band edge is where most of the weight of the host's edge state has gone, so the dopant's own states may lie in the gap beyond it. Where the dopant splits degenerate states, an edge or valley is the mean of those that fold onto one k-point of the cell. Changes are from the same cell with no dopant, and an edge's own shift is against the mean potential at the cores of the host's atoms beyond the dopant's neighbours. A share on an atom is that of the weight within all the atoms' spheres. Carriers count as free where over half of their orbital (or 35%, if that gives a whole number of them) lies on the host's few states nearest the edge, or nearly all on its nearest dozen, and the edge itself holds some. Two filled orbitals that share one such state evenly count as one. The plane waves reach 430 eV, with the PAW files F, Mo_sv and Se_GW. Levels are from the doped cell's valence edge, and their ranges are over the k-points that were run. The dopant's own are the states with over a quarter of their weight on it, within the energies that were looked at.", "known_error": "Which of a dopant's carriers are bound, and its own levels, weren't checked against measurements, and one dopant in a cell can't be a mixture of charge states. Mo on 6.25% of In₂O₃'s In sites has no free electrons here in HSE06, though measured Mo-doped films have 2 to 5×10²⁰ cm⁻³. In our tests on F in ZnO and Al in Si, a cutoff of 620 eV with finer grids moved the meta-GGAs' change of gap, Fermi level and mass by at most 1%. For Al in 54 atoms of Si, a finer k-mesh moved HSE06's by 3%, 1% and under 1%. The array's shape matters. For 147 dopants in two shapes of cell, scaled to one concentration, r²SCAN's change of gap differed by a median of 0.012 eV (28% of it), and for one in ten by over 0.04 eV, or more than its own size. ", "r²SCAN, a meta-GGA": {"k_mesh": "3×3×3, through Γ", "spin": "It was started with a moment, and the array's moments are all parallel. An edge's level is the two spins' mean.", "outcome": "It gives no free carriers.", "moment_bohr_magnetons": {"cell": 1.0, "in_the_dopant's_sphere": 0.04, "in_its_neighbours'": 0.92}, "undoped_gap_eV": 0.998, "gap_change_eV": 0.006, "conduction_edge": {"shift_eV": 0.0, "weight_kept_percent": 86, "on_the_dopant_percent": 0.9, "minority_spin_over_majority_eV": 0.006}, "valence_edge": {"shift_eV": -0.007, "weight_kept_percent": 98, "on_the_dopant_percent": 0.2, "minority_spin_over_majority_eV": 0.016}, "gap_between_the_cell's_filled_and_empty_bands_at_the_k_points_run_eV": 0.613, "next_valleys": [{"band": "conduction", "at": "0.25 of the way from K to H", "from_the_edge_when_undoped_eV": 0.179, "change_eV": -0.007}, {"band": "valence", "at": "K", "from_the_edge_when_undoped_eV": 0.322, "change_eV": 0.005}], "impurity_bands_in_the_gap": [{"spin": "majority", "mean_eV": 0.32, "range_eV": [0.28, 0.34], "filled_percent": 100, "on_the_dopant_percent": 5, "on_its_neighbours_percent": 62, "can_hold_electrons": 1}], "energies_looked_at_eV": [-1.2, 1.9], "notes": ["The cell's own gap is narrower than that between these edges, since other states lie between them."]}, "TASK, a meta-GGA made for band gaps": {"k_mesh": "3×3×3, through Γ", "spin": "It was started with a moment, and the array's moments are all parallel. An edge's level is the two spins' mean.", "outcome": "It gives no free carriers.", "moment_bohr_magnetons": {"cell": 1.0, "in_the_dopant's_sphere": 0.04, "in_its_neighbours'": 1.08}, "undoped_gap_eV": 1.223, "gap_change_eV": 0.021, "conduction_edge": {"shift_eV": 0.013, "weight_kept_percent": 75, "on_the_dopant_percent": 0.5, "split_in_the_majority_spin_between": [{"shift_eV": -0.074, "weight_percent": 14}, {"shift_eV": 0.012, "weight_percent": 70}], "minority_spin_over_majority_eV": -0.019}, "valence_edge": {"shift_eV": -0.008, "weight_kept_percent": 97, "on_the_dopant_percent": 0.2, "minority_spin_over_majority_eV": 0.022}, "gap_between_the_cell's_filled_and_empty_bands_at_the_k_points_run_eV": 0.668, "next_valleys": [{"band": "conduction", "at": "0.25 of the way from K to H", "from_the_edge_when_undoped_eV": 0.033, "change_eV": -0.043}, {"band": "valence", "at": "K", "from_the_edge_when_undoped_eV": 0.329, "change_eV": 0.006}], "impurity_bands_in_the_gap": [{"spin": "majority", "mean_eV": 0.39, "range_eV": [0.36, 0.41], "filled_percent": 100, "on_the_dopant_percent": 5, "on_its_neighbours_percent": 63, "can_hold_electrons": 1}], "energies_looked_at_eV": [-1.2, 2.1], "notes": ["The cell's own gap is narrower than that between these edges, since other states lie between them."]}, "LAK, a meta-GGA made for gaps and bonding": {"k_mesh": "3×3×3, through Γ", "spin": "It was started with a moment, and the array's moments are all parallel. An edge's level is the two spins' mean.", "outcome": "It gives no free carriers.", "moment_bohr_magnetons": {"cell": 1.0, "in_the_dopant's_sphere": 0.04, "in_its_neighbours'": 1.02}, "undoped_gap_eV": 1.063, "gap_change_eV": 0.006, "conduction_edge": {"shift_eV": -0.003, "weight_kept_percent": 86, "on_the_dopant_percent": 0.7, "split_in_the_majority_spin_between": [{"shift_eV": -0.041, "weight_percent": 35}, {"shift_eV": 0.015, "weight_percent": 46}], "minority_spin_over_majority_eV": 0.006}, "valence_edge": {"shift_eV": -0.009, "weight_kept_percent": 98, "on_the_dopant_percent": 0.2, "minority_spin_over_majority_eV": 0.018}, "gap_between_the_cell's_filled_and_empty_bands_at_the_k_points_run_eV": 0.742, "next_valleys": [{"band": "conduction", "at": "0.25 of the way from K to H", "from_the_edge_when_undoped_eV": 0.172, "change_eV": -0.002}, {"band": "valence", "at": "K", "from_the_edge_when_undoped_eV": 0.313, "change_eV": 0.005}], "impurity_bands_in_the_gap": [{"spin": "majority", "mean_eV": 0.25, "range_eV": [0.21, 0.27], "filled_percent": 100, "on_the_dopant_percent": 5, "on_its_neighbours_percent": 60, "can_hold_electrons": 1}], "energies_looked_at_eV": [-1.2, 2.0], "notes": ["The cell's own gap is narrower than that between these edges, since other states lie between them."]}, "no_result": {"HSE06": "It wasn't run in this cell."}, "agreement": "The methods agree on the number of free carriers. At the undoped lattice the gap changes by no more than 0.01 eV in r²SCAN and LAK, and widens in TASK."}, "run_times": ["PBEsol relaxation of a doped cell in VASP, 6 runs (72 atoms): 378 to 768 s each on 16 vCPUs (AMD EPYC, Intel Xeon).", "r²SCAN+rVV10 relaxation of a doped cell in VASP, 3 runs (72 atoms): 1,688 to 4,854 s each on 32 vCPUs (AMD EPYC).", "r²SCAN bands of the doped cell in VASP (72 atoms): 2,146 s on 32 vCPUs (Intel Xeon).", "r²SCAN bands of the undoped cell in VASP (72 atoms): 1,187 s on 32 vCPUs (Intel Xeon).", "TASK bands of the doped cell in VASP (72 atoms): 1,717 s on 32 vCPUs (Intel Xeon).", "TASK bands of the undoped cell in VASP (72 atoms): 847 s on 32 vCPUs (AMD EPYC).", "LAK bands of the doped cell in VASP (72 atoms): 2,076 s on 32 vCPUs (Intel Xeon).", "LAK bands of the undoped cell in VASP (72 atoms): 827 s on 32 vCPUs (Intel Xeon).", "r²SCAN+rVV10 stress of the doped cell in VASP (72 atoms): 4,943 s on 32 vCPUs (Intel Xeon).", "r²SCAN+rVV10 stress of the undoped cell in VASP (72 atoms): 1,005 s on 32 vCPUs (AMD EPYC)."]}